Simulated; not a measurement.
{"series": "recombinative desorption, as the site's atoms change (reaction: H* + H* → H₂(g); crystal: Ge; face: (111)-2×2 with adatoms; cover of the other sites: none; site: an adatom and the nearest rest atom)", "what_changes": "the site's atoms", "about": "These values are gathered from the members' own records, and the series may have further members that aren't given here. A pair of members is compared in the methods that have both. The methods disagree on it if two put it in opposite orders, each by more than any stated margin, and it's otherwise too close to tell if one is within that margin. Signs are counted likewise. A percentage is null where the mean size is within the margin. Agreement between methods doesn't show that they're right.", "quantities": [{"quantity": "the reaction energy, in eV", "methods_and_checks": ["Plane-wave PAW DFT on slabs in the DFT code, with no zero-point terms. A learned potential proposed the structures, r²SCAN+rVV10 converged them, and any other method is a single point on those. This sort of step missed our check against measurements. Against 6 measured barriers to the desorption of H₂ from Si, Ge and diamond, and of HCl and HBr from Ge, with zero-point terms added and the lowest of our mechanisms for each, r²SCAN+rVV10 was off by 0.33 eV on average (15% of their mean size), and too high in 4. On the same structures the error was 0.34 eV (15%) in HSE06-D3(BJ), 0.43 eV (19%) in rev-vdW-DF2, 0.49 eV (21%) in RPBE. Of 8 differences over 0.3 eV between those cases, r²SCAN+rVV10 had the right sign in 8, and was off by 0.63 eV (39%) on average. Most of the references rest on desorption peaks with an assumed prefactor, and are uncertain by about 15%. The largest misses, on diamond, are each for one mechanism. RPBE has no dispersion term, so can put a state that dispersion binds, as it does a large adsorbed molecule, far too high. The methods' agreement is therefore also counted without it."], "members": [{"member": "at an adatom and the nearest rest atom (Ge–H and Ge–H)", "note": "Its own record lists a doubt.", "r²SCAN+rVV10": 0.56, "HSE06-D3(BJ)": 0.66, "rev-vdW-DF2": 0.19, "RPBE": 0.15}, {"member": "at an adatom and the nearest rest atom (Ge–H and Sn–H)", "r²SCAN+rVV10": 0.14, "HSE06-D3(BJ)": 0.25, "rev-vdW-DF2": -0.22, "RPBE": -0.28}], "agreement": {"margin": 0.03, "all methods but RPBE": {"on_each_member's_sign": {"agree": 1, "disagree": 1}, "on_each_pair's_order": {"agree": 1, "disagree": 0}}, "all methods": {"on_each_member's_sign": {"agree": 1, "disagree": 1}, "on_each_pair's_order": {"agree": 1, "disagree": 0}}, "HSE06-D3(BJ) against r²SCAN+rVV10": {"on_each_member's_sign": {"agree": 2, "disagree": 0}, "on_each_pair's_order": {"agree": 1, "disagree": 0}, "mean_difference": 0.105, "mean_absolute_difference_as_percent_of_the_mean_size": 30.0, "mean_absolute_difference_in_changes_between_members_as_percent_of_their_mean_size": 2.4}, "rev-vdW-DF2 against r²SCAN+rVV10": {"on_each_member's_sign": {"agree": 1, "disagree": 1}, "on_each_pair's_order": {"agree": 1, "disagree": 0}, "mean_difference": -0.365, "mean_absolute_difference_as_percent_of_the_mean_size": 104.3, "mean_absolute_difference_in_changes_between_members_as_percent_of_their_mean_size": 2.4}, "RPBE against r²SCAN+rVV10": {"on_each_member's_sign": {"agree": 1, "disagree": 1}, "on_each_pair's_order": {"agree": 1, "disagree": 0}, "mean_difference": -0.415, "mean_absolute_difference_as_percent_of_the_mean_size": 118.6, "mean_absolute_difference_in_changes_between_members_as_percent_of_their_mean_size": 2.4}}}]}